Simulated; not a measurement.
{"property": "XPS core-level shifts at a defect", "host": "hexagonal La₂O₃", "formula": "La2O3", "space_group": "P-3m1", "defect": "Zr on a site of La next to an interstitial H", "symbol": "Zr_La–H_i(+2)", "charge": 2, "series": ["Core-level shifts of Zr in hexagonal La₂O₃", "Core-level shifts of the host's atoms around a guest on a site of La next to an interstitial H in hexagonal La₂O₃"], "method": "Every value is calculated by DFT, and not measured, in the plane-wave PAW program VASP 6.6.1. The cell has 120 sites, on a lattice from r²SCAN in our DFT code, with one mean-value k-point, a cutoff of 410 eV and the PAW files H, La, O and Zr_sv. The start is the lowest state of this charge in an earlier search of many sites, shapes and spins, in r²SCAN and HSE06. Its relaxation is in the meta-GGA r²SCAN, as a closed shell. That state's bonds, charges and core levels are used to choose at most three atoms, within 5.5 Å of the defect. On that structure, r²SCAN, the screened hybrid HSE06 and the GGA PBEsol give each one's binding energy as the difference of two total energies (ΔSCF), without and with a whole core hole. Its electron leaves the cell, the valence electrons relax, and the atoms and the other core electrons are held. The hole has no spin, and there is no spin–orbit coupling. Such an energy holds a constant of the PAW file, so only its shift is given, from a reference in the same supercell. Our own code aligns each cell with the perfect one by its far atoms' core levels, and takes out the potential of a charged defect's images, as Kumagai and Oba's point charges (Phys. Rev. B 89, 195205) in the crystal's calculated static permittivity. Bader charges are from critic2, with the smooth valence density summed in the whole density's basins, so they can differ from all-electron ones. The warm-ups start from neutral atoms' density, which in a charged cell draws a harmless warning from VASP's mixer (BRMIX).", "definitions": "A positive shift is to a higher binding energy. It's that between two peaks of one sample, with one Fermi level, in the limit of few defects. A defect that moves the Fermi level also moves all the peaks together, which isn't counted. A charged defect's own potential is counted, with no screening by free carriers or by a nearby defect of the other sign. The initial-state part is from the Kohn–Sham core level in the ground state, and the screening part is the rest, which is negative where the electrons screen the hole better than at the reference. The final state is the one that an SCF with a closed shell reached, and there are no satellites, widths or intensities. Few atoms lie beside a dilute defect, so a shift doesn't show that its peak could be seen. A small v is a vacancy.", "lab_check": "This method missed its lab check, whose mark was a mean miss of 25%. On 36 shifts of a host's atom with one or two known bonds changed, r²SCAN's mean miss was 0.63 eV, or 56% of the measured shifts' mean size (59% in HSE06 and 52% in PBEsol). Of the 34 that were measured at 0.3 eV or more, it gave 33 the right sign and 1 almost no shift, but it gave the smaller shift of Si–H in silicon the wrong sign. All are lines of O, C, Si, Ge or As, so no metal's line was checked, and none was measured at a lone defect in a bulk crystal. They are of the same bond at a surface, at an interface or in a film, where its strain, screening and charge differ. Our shift was too large in 13 of the 14 where our defect was charged (mostly O–H), and too small in 15 of the 22 where it was neutral. On 6 shifts between two forms of a guest, mostly in heavily doped or implanted samples, r²SCAN's mean miss was 2.55 eV (89%), with every sign right. Most of that miss is from two shifts in SiO₂ between forms of opposite charge, which it made about 2.5 times too large.", "known_error": "In our tests in r²SCAN, a cell about twice as large moved 35 shifts at 16 charged defects by a mean 0.02 eV (1.5% of their mean size) and at most 0.08, and 12 shifts at 6 neutral ones by a mean 0.04 eV (6%) and at most 0.15, at a deep defect in silicon. A cutoff of 600 eV with harder PAW files for the light elements moved 20 shifts by a mean 0.01 eV (0.7%). Like atoms' core levels in the perfect cells differ by up to 0.04 eV, and mostly by under 0.01, so a shift of under 0.1 eV means little. Searching 61 defects again, with three times the random moves, found a lower state at 7 of their 183 stable charges (4%).", "notes": ["H has no core level."], "lines": [{"line": "Zr 3d", "atom": "Zr2", "which": "the defect's own Zr", "neighbours_in_r²SCAN": "5 O at 2.03 to 2.14 Å and 1 H at 2.51 Å", "Bader_charge_in_r²SCAN_e": 2.52, "against": "the line of Zr_La(+1) in the same crystal", "shift_eV": {"r²SCAN": -0.1, "HSE06": -0.09, "PBEsol": -0.09}, "agreement_between_methods": "The three methods agree that it's within 0.1 eV of zero. They span 0.01 eV.", "parts_in_r²SCAN_eV": {"initial_state": -0.21, "screening": 0.11}, "alignment_and_images_included_in_r²SCAN_eV": 0.13, "reference_sites_in_r²SCAN": [{"neighbours": "6 O at 2.06 to 2.24 Å", "Bader_charge_e": 2.58}]}, {"line": "O 1s", "atom": "O4", "which": "an O that is bonded to H, and is on or near a site of its own, 1.0 Å from the nearest part of the defect", "neighbours_in_r²SCAN": "1 H at 0.99 Å, 5 La at 2.54 to 2.96 Å and 2 O at 2.64 to 2.88 Å", "Bader_charge_in_r²SCAN_e": -1.43, "against": "the line of O on the same kind of site in the perfect crystal", "shift_eV": {"r²SCAN": 2.43, "HSE06": 2.46, "PBEsol": 2.2}, "shift_from_the_mean_line_of_all_its_sites_eV": {"r²SCAN": 2.16, "HSE06": 2.19, "PBEsol": 1.95}, "agreement_between_methods": "The three methods agree on the sign. They span 0.26 eV, or 11% of their mean size.", "parts_in_r²SCAN_eV": {"initial_state": 1.49, "screening": 0.94}, "alignment_and_images_included_in_r²SCAN_eV": 0.17, "reference_sites_in_r²SCAN": [{"is_this_atom's": true, "share": 0.33, "neighbours": "6 La at 2.73 Å", "Bader_charge_e": -1.44, "shift_from_the_mean_eV": -0.26}, {"share": 0.67, "neighbours": "4 La at 2.37 to 2.45 Å", "Bader_charge_e": -1.36, "shift_from_the_mean_eV": 0.13}]}], "structure_in_r²SCAN": {"shape": "One O lies between the sites, with 1 H at 1.66 Å, 1 Zr at 2.03 Å, 3 La at 2.57 to 2.94 Å and 5 O at 2.64 to 3.28 Å. One Zr lies 0.40 Å from a 7-fold site of La, with 5 O at 2.03 to 2.14 Å and 1 H at 2.51 Å. One H lies between the sites, with 1 O at 0.99 Å. A 4-fold site of O is empty, 1.01 Å from the O, 2.59 Å from the Zr and 2.51 Å from the H. The empty site of O is of kind 2 of 2, which has 4 La at 2.37 to 2.45 Å in the perfect crystal.", "largest_force_eV_per_Å": 0.04, "triplet_above_the_closed_shell_at_this_structure_and_k_point_eV": 4.3, "nearest_and_most_shifted_atoms": {"columns": "atom, x, y and z (Å from the defect's middle), Bader charge (e), and initial-state shift (eV; La 3d, O 1s and Zr 3d) from its own site in the perfect crystal, or for one of the defect's own atoms from its reference", "rows": ["O1 -0.224 -0.471 0.079 -1.37 +0.85", "Zr2 -0.445 1.507 -0.336 +2.52 -0.21", "H3 1.083 0.017 0.984 +0.62 –", "O4 1.864 0.135 1.583 -1.43 +1.49", "O5 -2.295 2.272 -0.758 -1.35 +0.58", "O6 1.436 2.236 -0.741 -1.35 +0.59", "O7 -0.433 1.213 -2.403 -1.36 +0.59", "O8 -0.409 3.025 1.171 -1.41 +0.54", "La9 -2.374 -2.105 0.026 +2.11 +0.52", "La10 1.607 -2.271 -0.047 +2.09 +0.38", "O11 -2.209 -2.070 -2.347 -1.37 +0.29", "La12 -0.398 -1.007 -3.357 +2.09 +0.21", "La13 -0.455 -1.096 2.943 +2.10 +0.26", "O14 1.438 -2.149 -2.415 -1.37 +0.29", "O15 -2.713 0.087 1.549 -1.41 -0.01", "La16 3.599 1.231 -0.101 +2.11 +0.22", "La17 1.582 4.587 -0.065 +2.10 +0.39"]}, "references": {"Zr_La(+1)": "One Zr lies on a 7-fold site of La, with 6 O at 2.06 to 2.24 Å."}, "primitive_cell_Å": ["3.9352 0.0000 0.0000", "-1.9676 3.4080 0.0000", "0.0000 0.0000 6.1270"], "supercell_matrix": [[2, 4, 0], [2, -2, 0], [-1, -2, -2]], "nearest_image_Å": 13.6}, "run_times": ["r²SCAN relaxation in VASP, with core levels and a triplet's single point, 2 runs (120 to 121 atoms): 4,676 to 4,998 s each on 16 vCPUs (AMD EPYC).", "r²SCAN relaxation of the perfect cell in VASP, with core levels (120 atoms): 1,021 s on 16 vCPUs (AMD EPYC).", "r²SCAN single point in VASP, and its Bader charges in critic2, 3 runs (120 to 121 atoms): 481 to 2,693 s each on 16 vCPUs (AMD EPYC).", "r²SCAN single points without a core hole and with each, in VASP, from a semilocal warm-up, 3 runs (120 to 121 atoms): 1,890 to 3,033 s each on 16 vCPUs (AMD EPYC, Intel Xeon).", "HSE06 single point without a core hole, in VASP, from a semilocal warm-up, 3 runs (120 to 121 atoms): 1,283 to 1,659 s each on 16 vCPUs (AMD EPYC, Intel Xeon).", "HSE06 single point with a core hole, in VASP, from a semilocal warm-up, 5 runs (120 to 121 atoms): 1,027 to 2,009 s each on 16 vCPUs (AMD EPYC, Intel Xeon).", "PBEsol single points without a core hole and with each, in VASP, from a semilocal warm-up, 3 runs (120 to 121 atoms): 351 to 1,007 s each on 16 vCPUs (AMD EPYC, Intel Xeon).", "PBEsol single point without a core hole, in VASP, from a semilocal warm-up (120 atoms): 292 s on 16 vCPUs (AMD EPYC)."]}